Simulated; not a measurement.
{"subject": "InGaZnO₄ with Si on 4% of the Zn sites (4.9×10²⁰ cm⁻³)", "series": ["Dopants on 4% of the Zn sites of InGaZnO₄ (4.9×10²⁰ cm⁻³)", "Si on Zn in InGaZnO₄"], "host": {"name": "InGaZnO₄", "space_group": "R3m", "conventional_vectors_ang": {"a": [-1.655, 2.867, 0.0], "b": [3.311, 0.0, 0.0], "c": [0.0, 0.0, -25.765]}, "about": "Its lattice was relaxed beforehand in our DFT code, with r²SCAN. It's a crystal with its Ga and Zn in separate layers. Real IGZO has those mixed, and in transistors is mostly amorphous.", "conduction_edge_at": "Γ", "valence_edge_at": "0.33 of the way from Γ to Z"}, "cell": {"about": "One neutral dopant in a periodic cell with the undoped lattice, so the dopants form an ordered array, all of them substitutional, with no pairs, clusters or compensating defects. It doesn't show whether so much can be dissolved, or how much of it would be active in a real sample. In particular, one neutral dopant can't form a negative DX centre by taking another's electron.", "formula": "Zn24In25Ga25O100Si", "nearest_dopants_apart_ang": 12.8, "vectors_ang": [[0.0, -9.557, -8.588], [8.277, -4.779, 8.588], [-8.277, -4.779, 8.588]]}, "structure": {"method": "r²SCAN in VASP 6.6.1 (our patched build), on a k-mesh of 3×3×3, through Γ, with our own optimiser. PBEsol first relaxed 6 starts with no symmetry in a cell of 63 atoms: the dopant on its site, with its neighbours moved out or in, with a bond broken in either of two ways, and shaken. r²SCAN then relaxed the lowest few there, each with the symmetry that it nearly had, and the best once more with no symmetry and a bond stretched. That search was repeated in a cell of 28 atoms, where free electrons cost more, and its best form, if new, was tried too. The lowest, and up to five others that might be lower at this concentration, were then relaxed in this cell. A form with less symmetry is taken only if it's lower by about 0.03 eV. In r²SCAN, a dopant whose valence differs from the replaced atom's began with a moment, and unless one is given lost it, or was lower without it. A hybrid's own relaxation, which wasn't run, might trap a carrier that this leaves free.", "known_error": "The search can miss a lower form for a dopant with two or more spare electrons. ", "site": "Zn site, beside 4 O", "point_group": "3m", "keeps_the_site's_symmetry": true, "dopant's_move_ang": 0.12, "atoms'_largest_offset_from_that_point_group_ang": 0.002, "bonds_ang": ["O 1.662", "O 1.662", "O 1.662", "O 1.670"], "the_replaced_atom's_bonds_ang": ["O 1.969", "O 1.993", "O 1.993", "O 1.993"], "atoms_near_the_dopant_ang": ["Si 0.000 0.000 0.000", "O -1.377 -0.795 0.486", "O 1.377 -0.795 0.486", "O 0.000 1.589 0.488", "O 0.000 -0.001 -1.670", "O 0.000 0.000 2.669", "Zn 3.301 0.015 0.106", "Zn -3.301 0.015 0.106", "Zn -1.637 -2.866 0.106", "Zn 1.637 -2.866 0.106", "Zn 1.663 2.852 0.108", "Zn -1.663 2.852 0.108", "Ga -1.626 -0.939 2.809", "Ga 1.626 -0.939 2.809", "Ga 0.000 1.878 2.809", "In 0.000 1.951 -2.933", "In -1.689 -0.975 -2.935", "In 1.690 -0.975 -2.935", "O 3.307 -0.005 -1.859", "O -3.307 -0.005 -1.859", "O -1.658 -2.861 -1.859", "O 1.658 -2.861 -1.859", "O 1.649 2.866 -1.858", "O -1.649 2.866 -1.858", "O 0.000 -3.807 0.678", "O -3.297 1.903 0.678", "O 3.297 1.903 0.678", "O -1.654 -2.784 2.539", "O 1.654 -2.784 2.539", "O -1.584 2.825 2.538", "O 1.584 2.825 2.538", "O -3.238 -0.041 2.538", "O 3.238 -0.041 2.538"]}, "lattice_strain": {"method": "r²SCAN in VASP 6.6.1 (our patched build): the doped cell's stress, less the undoped cell's and corrected for the plane waves' cutoff and the forces left on its atoms, over the host's stiffness. This is the strain that would free the cell, to first order, averaged over the dopant's orientations. It includes the free carriers' own effect. The bands below are at the undoped lattice, and the gap's further change is the undoped host's under this strain, in r²SCAN.", "known_error": "Against measured lattices, for 17 dopants in Si, Ge, diamond, GaAs, GaSb and two oxides, the median error in the strain over the dopants' density was 0.25 Å³, or 9%, with every sign right, which passed our check. In those oxides, Nb's in SrTiO₃ was 1% too large, and Sn's in In₂O₃ 37% too small. It has no layered host.", "mean_linear_strain_percent": 0.093, "by_axis_percent": {"across c": 0.013, "along c": 0.252}, "linear_strain_over_the_dopants'_density_ang3": 1.89, "gap's_further_change_eV": -0.015}, "bands": {"method": "Each method is a self-consistent run in VASP 6.6.1 (our patched build) on the structure above, with a Gaussian smearing of 0.08 eV and no spin–orbit coupling. Our own script unfolds its orbitals by projecting them on the host's Bloch states. A doped cell's band edge is where most of the weight of the host's edge state has gone, so the dopant's own states may lie in the gap beyond it. Where the dopant splits degenerate states, an edge or valley is the mean of those that fold onto one k-point of the cell. Changes are from the same cell with no dopant, and an edge's own shift is against the mean potential at the cores of the host's atoms beyond the dopant's neighbours. A share on an atom is that of the weight within all the atoms' spheres. Carriers count as free where over half of their orbital (or 35%, if that gives a whole number of them) lies on the host's few states nearest the edge, or nearly all on its nearest dozen, and the edge itself holds some. Two filled orbitals that share one such state evenly count as one. The plane waves reach 430 eV, with the PAW files Ga_d_GW, In_d_GW, O_GW, Si_GW and Zn_GW. The undoped host's Fermi surface for that many carriers comes from fine k-meshes of its primitive cell, in the same method, at 0 K, and gives the rigid bands' values. The unfolded band's shift and slope at one pair of k-points then give the values with the dopant, and those with the same carriers in a uniform background in its place. Those points lie away from the array's Bragg planes, on HSE06's surface for the nearest of 0.5, 1, 2 or 3 carriers in the cell. An ordered array also slows an orbital just by mixing in the host's states that it folds nearby, as a random alloy wouldn't. So the slope is divided by that which the same mixture of up to 14 of the nearest would have in the rigid bands. The Fermi level and the edges keep the array's repulsion between those states, except among nearly level ones, whose mean is taken. The optical mass is ne²/ε₀ωp², with ωp unscreened, so a measured plasma edge lies lower by about √ε∞. It has no enhancement by phonons. None of these functionals has the carriers' dynamical screening, which narrows a real doped crystal's gap, and only the hybrid has part of their exchange. The absorption edge is the lowest vertical transition that the carriers don't block, whether or not it's allowed, with no excitons or band tails. The band that holds no carriers is taken to shift as its edge does. The array folds host states near the conduction edge onto each other, and the dopant's self-consistent potential mixes them. The scattering potential is the root-mean-square matrix element between those that first become nearly level, about 0.80 eV from the edge and 0.50 Å⁻¹ apart, times the cell's volume. Where a second band is nearly level at the same wavevector, the mean includes the element with it too, which may be zero by symmetry. In the Born approximation the rate of scattering between them goes as its square. It isn't a mobility, and says nothing of scattering between other states. It's left out where the dopant mixes them strongly with further levels.", "known_error": "The masses missed our check against measured plasma energies: for 10 pairs of host and dopant, HSE06's median error was 32%, and the meta-GGAs' 19 to 34%. In HSE06, Mo in In₂O₃ got no mass, and counts as a miss. P in Ge was within 1%, Sn in In₂O₃ about 10% too light, C in GaAs 45% too heavy, and Nb in SrTiO₃ 65% too light. Two labs' masses for Al in ZnO themselves differ by a factor of 1.8. The rise of the absorption edge, or of the Fermi level over the valence edge, missed our check: for 10 donors in oxides and GaN, HSE06's was always above the measured one, by a median of 0.24 eV, or 82%, and the meta-GGAs' by 0.23 to 0.29 eV. It had the right order in 39 of the 41 pairs of one lab's samples that differ by over 0.05 eV. The gap's narrowing by carriers missed our check: for Si in β-Ga₂O₃ and Zn in GaAs, HSE06 gave only about 12% of that inferred from measurements, and the meta-GGAs about 5%. In our tests on F in ZnO and Al in Si, a cutoff of 620 eV with finer grids moved the meta-GGAs' change of gap, Fermi level and mass by at most 1%. For Al in 54 atoms of Si, a finer k-mesh moved HSE06's by 3%, 1% and under 1%. The array's shape matters. For 147 dopants in two shapes of cell, scaled to one concentration, r²SCAN's change of gap differed by a median of 0.012 eV (28% of it), and for one in ten by over 0.04 eV, or more than its own size. Between two shapes of cell, for 120 donors and acceptors in r²SCAN, the dopant's effect on the Fermi level differed by a median of 0.006 eV (2% of its depth), and for one in ten by over 0.04 eV (9%). Its effect on the mass differed by under 4% of the mass for nine in ten.", "r²SCAN, a meta-GGA": {"k_mesh": "3×3×3, through Γ", "spin": "It was run without spin.", "outcome": "Each dopant gives 2 free electrons to the host's conduction band, or 9.8×10²⁰ cm⁻³.", "undoped_gap_eV": 1.749, "gap_change_eV": -0.032, "conduction_edge": {"shift_eV": -0.046, "weight_kept_percent": 99, "on_the_dopant_percent": 0.2}, "valence_edge": {"shift_eV": -0.014, "weight_kept_percent": 82, "on_the_dopant_percent": 0.0}, "free_electrons": {"with_the_dopant": {"fermi_level_above_the_conduction_edge_eV": 1.122, "fermi_level_above_the_valence_edge_eV": 2.839, "absorption_edge's_rise_eV": 1.092, "optical_mass_in_electron_masses": 0.418, "unscreened_plasma_energy_eV": 1.8}, "undoped_in_a_uniform_background": {"gap_change_eV": -0.002, "fermi_level_above_the_conduction_edge_eV": 1.14, "absorption_edge's_rise_eV": 1.141, "optical_mass_in_electron_masses": 0.412, "unscreened_plasma_energy_eV": 1.81}, "undoped_with_rigid_bands": {"fermi_level_above_the_conduction_edge_eV": 1.135, "absorption_edge's_rise_eV": 1.137, "optical_mass_in_electron_masses": 0.414, "optical_mass_by_axis": {"across c": 0.411, "along c": 0.422}, "unscreened_plasma_energy_eV": 1.81, "states_at_the_fermi_level_per_eV_cm3": 1.7e+21}}, "band_at_the_fermi_surface": {"slope_over_the_undoped_band's": 0.99, "with_only_the_seven_nearest_put_down_to_the_array": 0.99, "with_the_array's_own_slowing": 0.98, "weight_kept_percent": 96, "on_the_dopant_percent": 0.1, "on_the_replaced_atom_when_undoped_percent": 0.3}, "scattering_potential_for_electrons_eV_ang3": 49.0}, "TASK, a meta-GGA made for band gaps": {"k_mesh": "3×3×3, through Γ", "spin": "It was run without spin.", "outcome": "Each dopant gives 2 free electrons to the host's conduction band, or 9.8×10²⁰ cm⁻³.", "undoped_gap_eV": 2.669, "gap_change_eV": -0.059, "conduction_edge": {"shift_eV": -0.079, "weight_kept_percent": 99, "on_the_dopant_percent": 0.2}, "valence_edge": {"shift_eV": -0.021, "weight_kept_percent": 82, "on_the_dopant_percent": 0.0}, "free_electrons": {"with_the_dopant": {"fermi_level_above_the_conduction_edge_eV": 1.04, "fermi_level_above_the_valence_edge_eV": 3.65, "absorption_edge's_rise_eV": 0.984, "optical_mass_in_electron_masses": 0.423, "unscreened_plasma_energy_eV": 1.79}, "undoped_in_a_uniform_background": {"gap_change_eV": -0.027, "fermi_level_above_the_conduction_edge_eV": 1.061, "absorption_edge's_rise_eV": 1.037, "optical_mass_in_electron_masses": 0.416, "unscreened_plasma_energy_eV": 1.8}, "undoped_with_rigid_bands": {"fermi_level_above_the_conduction_edge_eV": 1.051, "absorption_edge's_rise_eV": 1.053, "optical_mass_in_electron_masses": 0.423, "optical_mass_by_axis": {"across c": 0.415, "along c": 0.441}, "unscreened_plasma_energy_eV": 1.79, "states_at_the_fermi_level_per_eV_cm3": 1.7e+21}}, "band_at_the_fermi_surface": {"slope_over_the_undoped_band's": 1.0, "with_only_the_seven_nearest_put_down_to_the_array": 1.0, "with_the_array's_own_slowing": 0.97, "weight_kept_percent": 96, "on_the_dopant_percent": 0.1, "on_the_replaced_atom_when_undoped_percent": 0.3}, "scattering_potential_for_electrons_eV_ang3": 61.0}, "LAK, a meta-GGA made for gaps and bonding": {"k_mesh": "3×3×3, through Γ", "spin": "It was run without spin.", "outcome": "Each dopant gives 2 free electrons to the host's conduction band, or 9.8×10²⁰ cm⁻³.", "undoped_gap_eV": 1.98, "gap_change_eV": -0.026, "conduction_edge": {"shift_eV": -0.039, "weight_kept_percent": 99, "on_the_dopant_percent": 0.3}, "valence_edge": {"shift_eV": -0.014, "weight_kept_percent": 82, "on_the_dopant_percent": 0.0}, "free_electrons": {"with_the_dopant": {"fermi_level_above_the_conduction_edge_eV": 1.092, "fermi_level_above_the_valence_edge_eV": 3.047, "absorption_edge's_rise_eV": 1.068, "optical_mass_in_electron_masses": 0.42, "unscreened_plasma_energy_eV": 1.8}, "undoped_in_a_uniform_background": {"gap_change_eV": 0.012, "fermi_level_above_the_conduction_edge_eV": 1.109, "absorption_edge's_rise_eV": 1.122, "optical_mass_in_electron_masses": 0.414, "unscreened_plasma_energy_eV": 1.81}, "undoped_with_rigid_bands": {"fermi_level_above_the_conduction_edge_eV": 1.107, "absorption_edge's_rise_eV": 1.108, "optical_mass_in_electron_masses": 0.416, "optical_mass_by_axis": {"across c": 0.411, "along c": 0.424}, "unscreened_plasma_energy_eV": 1.8, "states_at_the_fermi_level_per_eV_cm3": 1.7e+21}}, "band_at_the_fermi_surface": {"slope_over_the_undoped_band's": 0.99, "with_only_the_seven_nearest_put_down_to_the_array": 0.99, "with_the_array's_own_slowing": 0.97, "weight_kept_percent": 96, "on_the_dopant_percent": 0.2, "on_the_replaced_atom_when_undoped_percent": 0.3}, "scattering_potential_for_electrons_eV_ang3": 54.0}, "no_result": {"HSE06": "It wasn't run in this cell."}, "agreement": "The methods agree on the number of free carriers. At the undoped lattice the gap narrows in r²SCAN, TASK and LAK. Against the rigid bands', the optical mass changes by no more than 8% in r²SCAN, TASK and LAK."}, "run_times": ["PBEsol relaxation of a doped cell in VASP, 12 runs (28 to 63 atoms): 69 to 701 s each on 8 vCPUs (AMD EPYC, Intel Xeon).", "r²SCAN relaxation of a doped cell in VASP, 13 runs (63 to 175 atoms): 1,514 to 21,393 s each on 32 vCPUs (AMD EPYC).", "r²SCAN relaxation of a doped cell in VASP, 4 runs (28 atoms): 577 to 2,768 s each on 16 vCPUs (AMD EPYC, Intel Xeon).", "r²SCAN relaxation of a doped cell in VASP (28 atoms): 2,269 s on 8 vCPUs (AMD EPYC).", "r²SCAN bands of the doped cell in VASP (175 atoms): 7,149 s on 32 vCPUs (Intel Xeon).", "r²SCAN bands of the undoped cell in VASP (175 atoms): 3,316 s on 32 vCPUs (Intel Xeon).", "r²SCAN bands of the undoped cell with carriers in a uniform background in VASP (175 atoms): 5,846 s on 32 vCPUs (AMD EPYC).", "TASK bands of the doped cell in VASP (175 atoms): 10,108 s on 32 vCPUs (Intel Xeon).", "TASK bands of the undoped cell in VASP (175 atoms): 14,396 s on 32 vCPUs (AMD EPYC).", "TASK bands of the undoped cell with carriers in a uniform background in VASP (175 atoms): 10,469 s on 32 vCPUs (AMD EPYC).", "LAK bands of the doped cell in VASP (175 atoms): 7,141 s on 32 vCPUs (AMD EPYC).", "LAK bands of the undoped cell in VASP (175 atoms): 4,098 s on 32 vCPUs (AMD EPYC).", "LAK bands of the undoped cell with carriers in a uniform background in VASP (175 atoms): 6,181 s on 32 vCPUs (AMD EPYC).", "r²SCAN stress of the doped cell in VASP (175 atoms): 11,584 s on 32 vCPUs (AMD EPYC).", "r²SCAN stress of the undoped cell in VASP (175 atoms): 6,287 s on 32 vCPUs (AMD EPYC)."]}